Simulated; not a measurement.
{"formula": "Sc2Pt2GeSi3", "space_group": "Cm", "property": "Bader charges", "method": {"name": "r²SCAN, with Bader's analysis of the density", "program": "our DFT code", "known_error": "In our tests on over 100 crystals, our DFT code's and VASP's mean charges of an element differed by 0.01 e in the median, and by about 0.3 e at most, in perchlorates, where our DFT code's match a calculation with all the electrons."}, "notes": ["Sites are numbered by element in the order of the structure's list, and are given only where an element's atoms differ by 0.05 e or more.", "A Bader charge is not an oxidation state: in a salt it's usually smaller, and in an alloy it also counts how the atoms share the space.", "Our own script averages the atoms' charges, and gives any maximum of the density on a bond between two like atoms of a non-metal or metalloid to those atoms.", "Electrons between the atoms, as in an electride, count as an atom's unless the density has a maximum there.", "The values leave out spin–orbit coupling."], "values": {"mean_charges_e": {"Sc": 1.57, "Pt": -1.56, "Ge": -0.37, "Si": 0.12}, "charges_of_unlike_sites_e": {"Pt1": -1.64, "Pt2": -1.49, "Si1": -0.1, "Si2": 0.21, "Si3": 0.24}, "mean_basin_volumes_Å3": {"Sc": 10.8, "Pt": 22.9, "Ge": 18.4, "Si": 15.0}}, "structure": {"cell": {"a": 10.311, "b": 4.011, "c": 6.37, "beta": 97.27}, "sites": [["Sc", "2a", 0, 0, 0], ["Sc", "2a", 0.179, 0, 0.5021], ["Pt", "2a", 0.2678, 0, 0.02], ["Pt", "2a", 0.8944, 0, 0.4996], ["Ge", "2a", 0.5134, 0, 0.6985], ["Si", "2a", 0.4723, 0, 0.2972], ["Si", "2a", 0.7059, 0, 0.2088], ["Si", "2a", 0.7514, 0, 0.7936]], "relaxed_in": "r²SCAN", "starting_structure": "a calculated one from the Open Quantum Materials Database"}, "ground_state": {"method": "r²SCAN", "program": "our DFT code", "energy_above_hull_meV_per_atom": 124, "magnetic_order": "none"}, "run_times": {"this_property": ["Our DFT code, r²SCAN single point with Bader charges (8 atoms, 750 k-points): 16 s on 16 vCPUs (AMD EPYC)."]}}